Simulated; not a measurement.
{"reaction": "Zr(vinyl)(NMe2)3 → ZrH(NMe2)3 + C2H2", "what": "β-Hydride elimination from vinyl in tris(dimethylamido)(vinyl)zirconium, in the gas", "ligands": {"vinyl": "vinyl", "NMe2": "dimethylamido"}, "about": "Each species is calculated as one uncharged molecule in vacuum, in its lowest form found, whatever its form in a real solid, liquid or vapour. Molecules are chosen to fill series, and some have never been made.", "series": ["β-Hydride elimination from vinyl in M(vinyl)(NMe2)3, in the gas", "β-Hydride elimination from X in Zr(NMe2)3X, in the gas", "β-Hydride elimination from vinyl in Zr(vinyl)Z3, in the gas"], "method": {"program": "The DFT code, in Gaussian basis sets, with all electrons and scalar relativity (X2C).", "structures": "Shapes, conformers and spins were searched with the learned potential OrbMol-v2. The lowest few of each spin were then relaxed in PBE0-D3(BJ), which also gave the harmonic vibrations. That used x2c-TZVPPall on C and H, and the energies' basis on other atoms.", "energies": "Single points on those structures, each with a search for lower electronic states, in x2c-TZVPPall (quadruple zeta from K on) with added diffuse functions, and with no counterpoise correction. Open shells are unrestricted, and so is a singlet where that lowers it. Each species has the spin that is lowest in ωB97M-V, which is the main method. ωB97M(2) is a double hybrid.", "CCSD(T)": "On restricted Hartree–Fock orbitals, in x2c-TZVPPall, plus MP2's change on going to x2c-QZVPPall with added diffuse functions. Hf to Hg instead have cc-pwCVTZ-PP and cc-pwCVQZ-PP, with core potentials. The valence is correlated, with any shells just under it, and the rest is frozen. It isn't extrapolated to a complete basis.", "thermal_terms": "An ideal gas at 1 bar, of rigid rotors with PBE0-D3(BJ)'s unscaled harmonic vibrations. The entropy of modes under about 100 cm⁻¹ is damped by Grimme's formula. Only one conformer counts, so entropies and free energies of floppy molecules are rough. All the methods share these terms, and the spin–orbit shift.", "charges_and_bond_orders": "Intrinsic charges and spin populations come from the DFT code's own form of intrinsic atomic orbitals, and bond orders are Wiberg–Mayer indices in similar orbitals.", "spin_orbit_coupling": "Its shift is that of self-consistent two-component PBE0, in a triple-zeta basis with spin–orbit core potentials on heavy atoms. A light degenerate radical has its first-order lowering instead, and a free F, Cl or Br atom has its hydride's shift plus that lowering (an atom's from the DFT code's built-in PBE atom)."}, "check_against_measurements": "This kind of step is unchecked, as the check had no such case. On 16 measured enthalpies of reductive elimination (of H2, CH4, SiH4 or a halogen, mostly from groups 13 and 14), ωB97M-V is off by a mean of 11 kJ/mol (3.7%), and passes the marks that were set beforehand.", "check_of_the_search": "Of 139 random reactions that were searched again, with 2.5 times the effort and other random starts, 0 of 263 species and 2 of 32 saddles came out over 4 kJ/mol lower. The largest fall in a barrier was 41 kJ/mol (13%). The reaction enthalpies moved by a mean of 0.1 kJ/mol (0.04%). That leaves out 1 whose repeat hadn't ended.", "products_less_reactants": {"enthalpy_at_298_K_kJ_per_mol": {"ωB97M-V": 176.9, "PBE0-D3(BJ)": 198.5, "r²SCAN-D4": 190.8, "ωB97M(2)": 174.4, "CCSD(T)": 173.9}, "agreement": "The 5 values agree on its sign. They span 25 kJ/mol, or 14% of ωB97M-V's.", "its_parts_kJ_per_mol": {"ωB97M-V electronic energy": 195.4, "spin–orbit shift": 0.0, "PBE0-D3(BJ) zero-point energy": -20.0, "heating to 298 K": 1.5}, "PBE0-D3(BJ)_entropy_at_298_K_J_per_mol_K": 131, "ωB97M-V_Gibbs_energy_at_1_bar_kJ_per_mol": {"298 K": 138, "500 K": 109, "700 K": 79}, "D3(BJ)_dispersion's_part_of_PBE0's_value_kJ_per_mol": 13.1}, "barrier": {"path": "One step, in the reactant's spin, in which a hydrogen moves from the ligand's β carbon to the centre, through a four-membered ring. No other mechanism was searched, and one may be faster.", "search": "It's the lowest found in 40 tries with the learned potential OrbMol-v2, refined in PBE0-D3(BJ). It was followed downhill to both sides in PBE0-D3(BJ) too.", "check_against_measurements": "This reaction counts as unchecked, as the check had too few cases like it. A check on 9 measured activation energies (of β-hydride elimination from alkyls of B, Al and Ga, and of the decay of SiH4, Si2H6 and GeH4) missed its marks, as only 5 gave a saddle in PBE0. With ωB97M-V added for such saddles, 9 of the same cases give one, and ωB97M-V is off by a mean of 10 kJ/mol (6.3%), and most on Si2H6, whose saddle lies under its products. Its changes between like molecules are 83% off, and too few are clear for a verdict.", "from_the_separate_reactants_to_the_saddle_without_tunnelling": {"enthalpy_at_298_K_kJ_per_mol": {"ωB97M-V": 185.2, "PBE0-D3(BJ)": 191.7, "r²SCAN-D4": 184.8, "ωB97M(2)": 184.9, "CCSD(T)": 185.5}, "agreement": "The 5 values agree on its sign. They span 7 kJ/mol, or 4% of ωB97M-V's.", "its_parts_kJ_per_mol": {"ωB97M-V electronic energy": 203.3, "spin–orbit shift": 0.0, "PBE0-D3(BJ) zero-point energy": -17.4, "heating to 298 K": -0.8}, "PBE0-D3(BJ)_entropy_at_298_K_J_per_mol_K": -9, "ωB97M-V_Gibbs_energy_at_1_bar_kJ_per_mol": {"298 K": 188, "500 K": 188, "700 K": 188}, "D3(BJ)_dispersion's_part_of_PBE0's_value_kJ_per_mol": -3.2}, "saddle_in_PBE0-D3(BJ)": {"imaginary_wavenumber_cm⁻¹": 338, "breaking": [{"bond": "C–H", "length_Å": 1.906, "order": 0.19}, {"bond": "Zr–C", "length_Å": 2.54, "order": 0.25}], "forming": [{"bond": "Zr–H", "length_Å": 1.896, "order": 0.62}], "moving_hydrogen's_intrinsic_charge_e": -0.25, "centre's_intrinsic_charge_e": 1.25, "atoms_Å": "Zr 0.000 0.000 0.000; C -1.347 -0.839 2.137; C -0.428 -1.613 1.915; H -2.205 -0.407 2.599; H -1.527 0.627 0.932; H 0.307 -2.383 1.883; C 2.411 -0.048 2.120; N 1.905 -0.054 0.775; C 2.967 0.035 -0.197; H 3.056 -0.918 2.322; H 3.018 0.848 2.321; H 1.597 -0.064 2.846; H 2.562 0.098 -1.212; H 3.588 0.931 -0.043; H 3.636 -0.838 -0.159; C 0.431 -2.263 -2.247; N -0.362 -1.405 -1.417; C -1.779 -1.525 -1.635; H 1.493 -2.123 -2.037; H 0.196 -3.325 -2.082; H 0.270 -2.059 -3.316; H -2.159 -2.528 -1.395; H -2.332 -0.819 -0.994; H -2.062 -1.295 -2.673; C 0.592 2.958 -0.529; N 0.110 1.736 -1.120; C -0.435 1.966 -2.430; H -0.207 3.703 -0.400; H 1.030 2.769 0.456; H 1.374 3.425 -1.149; H -0.779 1.030 -2.876; H 0.317 2.400 -3.109; H -1.286 2.664 -2.412"}}, "rates": {"method": "Transition-state theory for this one path, with no tunnelling or recrossing. It's capped where the step or its reverse would outrun the collisions of hard spheres 5 Å across. It's the forward rate alone, in the high-pressure limit, so a small molecule at a reactor's pressure can be far slower, and a surface far faster. The rates aren't checked against measurements, and an error of 10 kJ/mol changes one 8-fold at 300 °C. The methods share their entropies, whose error can be tenfold too, and isn't in the spread.", "200 °C": {"log10_of_the_rate_per_s": {"ωB97M-V": -7.8, "PBE0-D3(BJ)": -8.5, "r²SCAN-D4": -7.7, "ωB97M(2)": -7.8, "CCSD(T)": -7.8}, "spread_across_methods_in_powers_of_ten": 0.8, "in_ωB97M-V": {"set_by": "the saddle", "ΔH_kJ_per_mol": 186, "log10_of_the_prefactor_of_exp(−ΔH/RT)_per_s": 12.7}}, "300 °C": {"log10_of_the_rate_per_s": {"ωB97M-V": -4.1, "PBE0-D3(BJ)": -4.7, "r²SCAN-D4": -4.0, "ωB97M(2)": -4.1, "CCSD(T)": -4.1}, "spread_across_methods_in_powers_of_ten": 0.6, "in_ωB97M-V": {"set_by": "the saddle", "ΔH_kJ_per_mol": 186, "log10_of_the_prefactor_of_exp(−ΔH/RT)_per_s": 12.9}}, "400 °C": {"log10_of_the_rate_per_s": {"ωB97M-V": -1.4, "PBE0-D3(BJ)": -2.0, "r²SCAN-D4": -1.4, "ωB97M(2)": -1.4, "CCSD(T)": -1.5}, "spread_across_methods_in_powers_of_ten": 0.5, "in_ωB97M-V": {"set_by": "the saddle", "ΔH_kJ_per_mol": 187, "log10_of_the_prefactor_of_exp(−ΔH/RT)_per_s": 13.0}}}, "species": [{"species": "Zr(vinyl)(NMe2)3", "name": "tris(dimethylamido)(vinyl)zirconium", "formula": "C8H21N3Zr", "spin": "singlet", "starts_relaxed": {"by the learned potential": 40, "by DFT, until clearly higher": 2}, "in_PBE0-D3(BJ)": {"bonds_to_the_centre": [{"ligand": "vinyl", "count": 1, "distances_Å": {"Zr–C": 2.258}, "bond_order": 0.75, "relaxed_force_constant_N_per_m": 172, "ligand's_intrinsic_charge_e": -0.45}, {"ligand": "NMe2", "count": 3, "distances_Å": {"Zr–N": 2.032}, "bond_order": 1.01, "relaxed_force_constant_N_per_m": 291, "ligand's_intrinsic_charge_e": -0.3}], "angles_degrees": {"C–Zr–N": [106, 107], "N–Zr–N": [112, 113]}, "centre's_charge_e": {"intrinsic": 1.35, "Bader": 2.34}, "dipole_moment_D": 1.63, "highest_filled_level_eV": -6.03, "orbital_gap_eV": 5.58, "zero_point_energy_kJ_per_mol": 746.9, "entropy_at_298_K_J_per_mol_K": 594, "strongest_harmonic_infrared_bands_[cm⁻¹,km/mol]": [[980, 238], [2968, 378], [2972, 261], [3008, 242], [3041, 160]], "atoms_Å": "Zr 0.000 0.000 0.000; C -2.357 -1.151 1.788; C -1.229 -0.434 1.844; H -2.981 -1.360 2.657; H -2.724 -1.576 0.854; H -0.970 -0.065 2.842; C 2.433 0.428 1.545; N 1.934 -0.403 0.477; C 2.889 -1.379 0.031; H 2.714 -0.160 2.430; H 3.312 1.014 1.239; H 1.668 1.146 1.874; H 2.468 -1.990 -0.771; H 3.802 -0.906 -0.358; H 3.194 -2.053 0.844; C -0.558 -2.613 -1.155; N -0.715 -1.213 -1.468; C -1.399 -0.987 -2.711; H -0.052 -2.745 -0.189; H -1.526 -3.128 -1.071; H 0.039 -3.142 -1.911; H -2.407 -1.427 -2.709; H -1.500 0.083 -2.905; H -0.856 -1.428 -3.559; C -1.649 2.297 -0.732; N -0.278 1.971 -0.417; C 0.585 3.119 -0.418; H -1.750 2.721 -1.742; H -2.285 1.403 -0.689; H -2.073 3.018 -0.021; H 1.610 2.830 -0.173; H 0.262 3.873 0.314; H 0.606 3.610 -1.401"}}, {"species": "ZrH(NMe2)3", "name": "tris(dimethylamido)hydridozirconium", "formula": "C6H19N3Zr", "spin": "singlet", "starts_relaxed": {"by the learned potential": 32, "by DFT, until clearly higher": 1}, "in_PBE0-D3(BJ)": {"bonds_to_the_centre": [{"ligand": "H", "count": 1, "distances_Å": {"Zr–H": 1.895}, "bond_order": 0.79, "relaxed_force_constant_N_per_m": 138, "ligand's_intrinsic_charge_e": -0.39}, {"ligand": "NMe2", "count": 3, "distances_Å": {"Zr–N": 2.027}, "bond_order": 1.02, "relaxed_force_constant_N_per_m": 295, "ligand's_intrinsic_charge_e": -0.29}], "angles_degrees": {"H–Zr–N": [106], "N–Zr–N": [112]}, "centre's_charge_e": {"intrinsic": 1.26, "Bader": 2.29}, "dipole_moment_D": 2.25, "highest_filled_level_eV": -6.14, "orbital_gap_eV": 5.85, "zero_point_energy_kJ_per_mol": 655.4, "entropy_at_298_K_J_per_mol_K": 526, "strongest_harmonic_infrared_bands_[cm⁻¹,km/mol]": [[569, 270], [977, 373], [1570, 390], [2975, 400], [3013, 220]], "atoms_Å": "Zr 0.000 0.000 0.000; H -0.863 1.528 0.715; C 2.307 0.730 -2.099; N 0.935 0.617 -1.690; C 0.005 1.064 -2.700; H 2.513 0.130 -2.997; H 2.577 1.770 -2.335; H 2.974 0.381 -1.309; H 0.076 0.467 -3.621; H -1.031 0.986 -2.342; H 0.164 2.116 -2.969; C 1.421 -1.821 2.222; N 1.306 -0.637 1.416; C 2.342 0.332 1.683; H 1.364 -1.590 3.295; H 2.378 -2.335 2.051; H 0.622 -2.526 1.987; H 2.207 1.232 1.068; H 3.345 -0.063 1.465; H 2.333 0.666 2.729; C -1.991 -1.968 -1.564; N -1.457 -1.359 -0.378; C -2.120 -1.797 0.829; H -3.058 -1.741 -1.695; H -1.894 -3.063 -1.536; H -1.461 -1.614 -2.451; H -1.702 -1.291 1.711; H -3.193 -1.565 0.816; H -2.011 -2.878 0.992"}}, {"species": "C2H2", "name": "acetylene", "formula": "C2H2", "smiles": "C#C", "spin": "singlet"}], "run_times": ["search over shapes, conformers and spins, with the learned potential OrbMol-v2, 3 runs (4 to 33 atoms): 14 to 632 s each on 4 vCPUs (AMD EPYC).", "PBE0-D3(BJ) relaxations and vibrations, in the DFT code, 2 runs (29 to 33 atoms): 137 to 466 s each on 16 vCPUs (AMD EPYC).", "single points in four functionals, with PBE0's charges and bond orders, in the DFT code, 3 runs (29 to 33 atoms): 167 to 250 s each on 16 vCPUs (AMD EPYC).", "PBE0-D3(BJ) relaxations and vibrations, in the DFT code (4 atoms): 8 s on 4 vCPUs (AMD EPYC).", "single points in four functionals, with PBE0's charges and bond orders, in the DFT code (4 atoms): 18 s on 4 vCPUs (AMD EPYC).", "PBE0 single points without and with spin–orbit coupling, in the DFT code, 2 runs (33 atoms): 36 to 39 s each on 16 vCPUs (AMD EPYC).", "CCSD(T) in a triple-zeta basis, and MP2 in a quadruple-zeta one, in the DFT code, 3 runs (29 to 33 atoms): 46 to 85 s each on one H200.", "PBE0 single points without and with spin–orbit coupling, in the DFT code (29 atoms): 17 s on 8 vCPUs (AMD EPYC).", "PBE0 single points without and with spin–orbit coupling, in the DFT code (4 atoms): 5 s on 4 vCPUs (AMD EPYC).", "CCSD(T) in a triple-zeta basis, and MP2 in a quadruple-zeta one, in the DFT code (4 atoms): 8 s on 4 vCPUs (AMD EPYC).", "search for the saddle point, with the learned potential OrbMol-v2 (33 atoms): 2,051 s on 4 vCPUs (AMD EPYC).", "PBE0-D3(BJ) saddle search and vibrations, in the DFT code (33 atoms): 908 s on 16 vCPUs (AMD EPYC)."]}